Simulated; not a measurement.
{"formula": "Na2BeSiSe4", "space_group": "I-4", "property": "band gap", "method": {"name": "HSE06, without phonons or spin–orbit coupling, but for the values that name the coupling", "program": "dft", "known_error": "In our tests on 150 semiconductors to which it gave 1 to 4 eV, HSE06 missed the measured gap by 0.3 eV on average, and was up to about 1 eV too narrow in ionic ones."}, "structure": {"cell": {"a": 6.499, "c": 8.896}, "sites": [["Na", "2a", 0, 0, 0], ["Na", "2c", 0, 0.5, 0.25], ["Be", "2b", 0, 0, 0.5], ["Si", "2d", 0, 0.5, 0.75], ["Se", "8g", 0.1713, 0.253, 0.6171]], "relaxed_in": "r²SCAN", "starting_structure": "a calculated one from the Alexandria database"}, "values": {"band_gap_eV": 3.69, "gap_type": "direct", "valence_top_at": "Γ", "conduction_bottom_at": "Γ", "least_direct_gap_eV": 3.69, "band_gap_with_spin_orbit_eV": 3.64}, "ground_state": {"method": "r²SCAN", "program": "dft", "energy_above_hull_meV_per_atom": 26, "band_gap_eV": 3.35, "magnetic_order": "none"}, "notes_on_the_results": {"notes": ["The gap with spin–orbit coupling is HSE06's, less the 0.05 eV that the coupling takes from the gap in r²SCAN on this structure."]}, "run_times": {"this_property": ["HSE06 single point with band energies (8 atoms, 3×3×3 k-mesh, bands at 6 k-points): 40 s on 16 vCPUs (Intel Xeon).", "r²SCAN+SOC single point with band energies (8 atoms, 4×4×4 k-mesh, with a search for the band edges over many further k-points): 16 s on 16 vCPUs (Intel Xeon).", "Together these used 15 vCPU-minutes.", "Of these, the runs added for a study of the band edges with spin–orbit coupling (methods run: r²SCAN+SOC) used 4.3 vCPU-minutes.", "A calculation may also rest on runs that weren't added for it."]}}